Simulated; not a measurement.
{"reaction": "[LaF₃(H₂O)₅] + F⁻ ⇌ [LaF₄(H₂O)₃]⁻ + 2 H₂O", "what": "Binding of F⁻, to give La(III) with 4 × fluoride, at a net charge of −1", "ligand": {"name": "fluoride", "as_a_neutral_molecule": "HF", "SMILES_without_its_movable_protons,_and_with_its_donors_numbered": "[F-:1]"}, "about": "An equilibrium in water at 25 °C and infinite dilution, of the sort that decides what wet etches, cleans and polishes dissolve and keep in solution. A complex here has one central atom, and is given in its lowest form found, with whatever number of bound waters that has. Ions and ligands are crossed to fill series, so many of these species would really precipitate, polymerise or react further, or form too slowly to be seen, and none of that is considered.", "series": ["Binding of F⁻, to give M(III) with 4 × fluoride, at a net charge of −1", "Binding of L, with a charge of −1, to give La(III) with 4 × L, at a net charge of −1", "Binding of F⁻, to give La(III) with n × fluoride, at a net charge of +3 − n"], "method": {"solvent": "There are two models of the water, both inside a continuum. The fuller one gives each solute 12 explicit outer waters, beyond any that are bound to its centre. The other has no outer waters. The continuum has no hydrogen bonds, and hydrates small or highly charged ions too weakly, so without outer waters a reaction that neutralises charge is often too favourable by many powers of ten.", "structures": "The learned potential OrbMol-v2, with a cheap continuum and corrections from DFT, searched the number of bound waters, the donors, the protons' places, the shape and the conformation. The lowest forms were then relaxed in B3LYP-D4 by PySCF, in C-PCM water with SMD's radii, with def2-SVP on H to F, def2-TZVP on heavier atoms (less the main groups' f functions), and diffuse functions on N, chalcogens and halogens. They were ranked by their free energy in ωB97M-V, the main method, less 8 kJ/mol for each bound water, which is our estimate of its gain from outer waters. The lowest was given outer waters, as were any close second and any likely form with one or two more bound waters, which may last only among outer ones. The lowest of those was then taken, by that method and the potential's vibrations, or by DFT's own where those were in doubt. It's used in every method. The model with no outer waters uses the form from which that cluster was begun, which needn't be its own lowest. Except under its clusters, a species is described below as it is with no outer waters.", "outer_waters": "The learned potential searched about 250 arrangements of the outer waters on that form, and B3LYP-D4 relaxed the whole of the likeliest cluster in which the solute keeps its protons and ligands. Its vibrations are from one-sided differences of DFT's forces, less the potential's estimate of their anharmonic error. A solute X has the chemical potential of X(H₂O)₁₂, less that of (H₂O)₁₂ at a twelfth of the liquid's concentration. One minimum so stands for the liquid's many arrangements. Bound waters may come off as it relaxes, which leaves more than 12 outer ones, and those further ones are subtracted at water's own chemical potential. The solute's conformation isn't searched again among the waters, so it may keep an inner hydrogen bond that they would really open. A free ligand, or an ion with only water's ligands, usually has the mean of two or three independent searches. Any CCSD(T) value with outer waters is ωB97M-V's, plus what CCSD(T) changes in the reaction without them, in which each proton is for this counted as H₃O⁺ less H₂O. There is none if a species has another form among the waters.", "free_energies": "All methods share the terms for nuclear motion: a rigid rotor with B3LYP-D4's unscaled harmonic vibrations, from differences of its forces, with Grimme's free-rotor entropy for modes under about 100 cm⁻¹. Small imaginary wavenumbers, which waters' nearly free turns often give, count as real. The terms include the spin's multiplicity and the symmetry number, which for a complex and its clusters is that of its donors on the nearest ideal polyhedron, halved if it's chiral and its ligand isn't. A linear complex has the whole molecule's, if that is larger. Other forms, conformers and orbital degeneracy aren't counted. Solutes are at 1 mol/L, and water is the pure liquid.", "stand_ins": "So it searched again, with a closed-shell element standing in for the centre, for the forms and outer waters of [LaF₃(H₂O)₅], and for the forms and outer waters of [LaF₄(H₂O)₃]⁻. DFT relaxed both results with the real element, and the second was taken if it was clearly lower or a new form.", "energies": "Final energies are single points by PySCF, in the def2-TZVPD basis with density fitting, in SMD's continuum of water at 25 °C, with SMD18's radii for Br and I and at least 2 Å for each metal. Elements past Kr have def2's scalar-relativistic core potentials, and there is no other relativity, no spin–orbit coupling and no counterpoise correction. The second continuum is C-PCM, with 1.2 times the van der Waals radii (1.32 Å for H, and at least 2.4 Å for metals) and no surface tensions. The values in a vacuum are on the same structures. There most ions with two or more negative charges don't bind their last electrons, which only the basis holds in.", "water": "With outer waters, a water molecule's chemical potential is the step from (H₂O)₁₂ to (H₂O)₁₃, by the means of about 16 searches of each. Without them, it's that of one molecule in the continuum, at 55.34 mol/L.", "properties": "Charges, spins and Wiberg's bond orders are of ωB97M-V's orbitals in SMD, in intrinsic atomic orbitals that are built on the free atoms' Hartree–Fock orbitals. The frontier levels are that calculation's too, where the lowest empty one is often a diffuse state, and the dipole is about the centre of mass.", "tests": "Of 464 species that were searched again with twice the starts, 13 came out over 14 kJ/mol lower with outer waters, which is 2.5 powers of ten in a constant, and 13 as much higher. The largest fall was 25 kJ/mol. Of 925 searches of outer waters on ions that had several, 1 ended over 25 kJ/mol above their middle one, or the lower of two. Such a stray is left out, but wouldn't be noticed in a complex with a ligand, which nearly always has only one. In 189 reactions with no outer waters, ωB97M-V/def2-QZVPPD was 2.9 kJ/mol from the main method on average (4.2% of their free energies' mean size). In 189 reactions with no outer waters, ωB97M-V by Psi4 was 0.9 kJ/mol from the main method on average (1.3% of their free energies' mean size).", "runs": "The runs below include those on rival forms, whose warnings needn't apply to the forms that are used."}, "results": [{"model": "with 12 outer waters", "equation": "[LaF₃(H₂O)₅] + F⁻ ⇌ [LaF₄(H₂O)₃]⁻ + 2 H₂O", "known_error": "Against 553 binding constants that were measured, or follow from measured constants, ωB97M-V's values with 12 outer waters were 2.5 powers of ten off on average (50% of their mean size), with a mean error of +1.8. The other methods' average misses were: PBE0-D3(BJ) 3.3, r²SCAN-D4 2.9, CCSD(T) 2.5 (on 131). Between like-charged cases that differ only in the ion or the ligand, the 2741 changes were off by 67% of their measured mean size, and 92% of the 1754 of a power of ten or more had the right sign. Within one oxidation state, the 2708 changes were off by 67% of their measured mean size, and 92% of the 1736 of a power of ten or more had the right sign. The check of ωB97M-V, whose marks were 2 powers of ten, 50% and 85%, was missed. For the 270 with a ligand that we class, like this one, as binding by one donor, the mean error was +0.3, with a standard deviation of 1.9. For the 16 with this case's charges, the mean error was −0.1, with a standard deviation of 2.0. For the 10 with this ion, the mean error was +0.7, with a standard deviation of 3.6. For the 44 with this ligand, the mean error was +0.1, with a standard deviation of 1.5.", "scatter": "Independent searches of one solute's outer waters scatter by about 6 kJ/mol, which here is a standard deviation of about 1.5 in the value.", "log₁₀ K of binding": {"ωB97M-V": -2.0, "PBE0-D3(BJ)": -1.0, "r²SCAN-D4": -2.0}, "agreement": "The 3 methods agree in sign, and span 1.0, or 50% of ωB97M-V's value. They share the structures and the model of the water, whose errors aren't in that spread."}, {"model": "with no outer waters", "equation": "[LaF₃(H₂O)₅] + F⁻ ⇌ [LaF₄(H₂O)₃]⁻ + 2 H₂O", "known_error": "Against 553 binding constants that were measured, or follow from measured constants, ωB97M-V's values with no outer waters were 9.3 powers of ten off on average (185% of their mean size), with a mean error of +9.3. The other methods' average misses were: PBE0-D3(BJ) 10.0, r²SCAN-D4 10.1, LC-ωPBE-D3(BJ) 10.4, CCSD(T) 9.1 (on 188). Between like-charged cases that differ only in the ion or the ligand, the 2741 changes were off by 121% of their measured mean size, and 93% of the 1754 of a power of ten or more had the right sign. Within one oxidation state, the 2708 changes were off by 120% of their measured mean size, and 93% of the 1736 of a power of ten or more had the right sign. The check of ωB97M-V, whose marks were 2 powers of ten, 50% and 85%, was missed. For the 270 with a ligand that we class, like this one, as binding by one donor, the mean error was +6.9, with a standard deviation of 5.1. For the 16 with this case's charges, the mean error was +8.7, with a standard deviation of 4.2. For the 10 with this ion, the mean error was +6.9, with a standard deviation of 5.5. For the 44 with this ligand, the mean error was +14.4, with a standard deviation of 3.7.", "log₁₀ K of binding": {"ωB97M-V": 11.2, "PBE0-D3(BJ)": 12.2, "r²SCAN-D4": 12.2, "LC-ωPBE-D3(BJ)": 11.5}, "agreement": "The 4 methods agree in sign, and span 1.0, or 9% of ωB97M-V's value. They share the structures and the model of the water, whose errors aren't in that spread.", "in_another_continuum": {"ωB97M-V in C-PCM": 11.9}}], "free_energy's_parts_kJ_per_mol": {"ωB97M-V energy in a vacuum": -278.8, "ωB97M-V SMD solvation": 237.9, "B3LYP-D4 nuclear motion, with spin and symmetry": -23.2, "total with no outer waters": -64.2, "ωB97M-V change to the model with outer waters": 75.7, "total with 12 outer waters": 11.5}, "species": [{"species": "[LaF₃(H₂O)₅]", "spin": "singlet", "coordination_number": 8, "shape": "distorted dodecahedral", "bonds_to_the_centre": [{"donor": "F", "B3LYP-D4_lengths_Å": [2.308, 2.345, 2.445], "ωB97M-V_bond_orders": [0.52, 0.47, 0.34]}, {"donor": "H₂O", "B3LYP-D4_lengths_Å": [2.677, 2.705, 2.729, 2.795, 2.913], "ωB97M-V_bond_orders": [0.23, 0.22, 0.2, 0.18, 0.14]}], "ωB97M-V_charges_e": {"La": 1.69, "F, on average": -0.7, "H₂O, on average": 0.08}, "most_positive_proton": {"on": "O", "ωB97M-V_charge_e": 0.425, "B3LYP-D4_bond_length_Å": 0.97}, "ωB97M-V_levels_eV": {"highest filled": -11.543, "lowest empty": 0.41}, "ωB97M-V_dipole_D": 16.43, "ωB97M-V_SMD_solvation_energy_kJ_per_mol": -264.8, "B3LYP-D4_zero_point_energy_kJ_per_mol": 320.1, "symmetry_number": 0.5, "searched": {"relaxations by the learned potential": 704, "constitutions ranked by DFT": 40, "forms that DFT began to relax": 22}, "other_forms": [{"form": "[LaF₃(H₂O)₃]", "spin": "singlet", "shape": "octahedral", "donors": {"F": 3, "H₂O": 3}, "free_energy_above_it_with_no_outer_waters_kJ_per_mol": {"ωB97M-V": -14.5, "PBE0-D3(BJ)": -19.4, "r²SCAN-D4": -6.0, "LC-ωPBE-D3(BJ)": -24.4}}, {"form": "[LaF₃(H₂O)₂]", "spin": "singlet", "shape": "square pyramidal", "donors": {"F": 3, "H₂O": 2}, "free_energy_above_it_with_no_outer_waters_kJ_per_mol": {"ωB97M-V": -17.0, "PBE0-D3(BJ)": -24.9, "r²SCAN-D4": -8.8, "LC-ωPBE-D3(BJ)": -29.9}}], "forms_compared_with_outer_waters": {"about": "Each is from its own search, and as DFT left it. Their free energies are by ωB97M-V and the learned potential's vibrations, and are unsure by about 10 kJ/mol. ", "forms": [{"form": "[LaF₃(H₂O)₅]", "spin": "singlet", "shape": "square antiprismatic", "donors": {"F": 3, "H₂O": 5}, "free_energy_kJ_per_mol": 0}, {"form": "[LaF₃(H₂O)₅]", "spin": "singlet", "shape": "dodecahedral", "donors": {"F": 3, "H₂O": 5}, "free_energy_kJ_per_mol": 8}, {"form": "[LaF₃(H₂O)₃]", "spin": "singlet", "shape": "octahedral", "donors": {"F": 3, "H₂O": 3}, "free_energy_kJ_per_mol": 16}]}, "its_clusters_with_outer_waters": [{"hydrogen_bonds_given_to_the_outer_waters": 8, "hydrogen_bonds_taken_from_them": 8, "ωB97M-V_charge_on_them_e": 0.0, "B3LYP-D4_bonds_to_the_centre_Å": {"F": [2.378, 2.431, 2.47], "H₂O": [2.664, 2.665, 2.692, 2.701, 2.721]}, "ωB97M-V_chemical_potential_less_that_with_no_outer_waters_kJ_per_mol": -65.9}]}, {"species": "F⁻", "spin": "singlet", "ωB97M-V_most_negative_donor's_charge_e": -1.0, "ωB97M-V_levels_eV": {"highest filled": -10.196, "lowest empty": 3.901}, "ωB97M-V_dipole_D": 0.0, "ωB97M-V_SMD_solvation_energy_kJ_per_mol": -358.7, "B3LYP-D4_zero_point_energy_kJ_per_mol": 0.0, "symmetry_number": 1, "its_clusters_with_outer_waters": [{"hydrogen_bonds_given_to_the_outer_waters": 0, "hydrogen_bonds_taken_from_them": 5, "ωB97M-V_charge_on_them_e": -0.36, "ωB97M-V_chemical_potential_less_that_with_no_outer_waters_kJ_per_mol": -73.5}, {"hydrogen_bonds_given_to_the_outer_waters": 0, "hydrogen_bonds_taken_from_them": 4, "ωB97M-V_charge_on_them_e": -0.35, "ωB97M-V_chemical_potential_less_that_with_no_outer_waters_kJ_per_mol": -68.4}, {"hydrogen_bonds_given_to_the_outer_waters": 0, "hydrogen_bonds_taken_from_them": 4, "ωB97M-V_charge_on_them_e": -0.33, "ωB97M-V_chemical_potential_less_that_with_no_outer_waters_kJ_per_mol": -70.5}]}, {"species": "[LaF₄(H₂O)₃]⁻", "spin": "singlet", "coordination_number": 7, "shape": "distorted pentagonal bipyramidal", "opposite_each_other": ["F and H₂O"], "bonds_to_the_centre": [{"donor": "F", "B3LYP-D4_lengths_Å": [2.314, 2.357, 2.364, 2.376], "ωB97M-V_bond_orders": [0.5, 0.45, 0.44, 0.41]}, {"donor": "H₂O", "B3LYP-D4_lengths_Å": [2.813, 2.882, 2.916], "ωB97M-V_bond_orders": [0.17, 0.16, 0.14]}], "ωB97M-V_charges_e": {"La": 1.72, "F, on average": -0.71, "H₂O, on average": 0.04}, "most_positive_proton": {"on": "O", "ωB97M-V_charge_e": 0.416, "B3LYP-D4_bond_length_Å": 0.97}, "ωB97M-V_levels_eV": {"highest filled": -11.437, "lowest empty": 0.513}, "ωB97M-V_dipole_D": 4.35, "ωB97M-V_SMD_solvation_energy_kJ_per_mol": -324.0, "B3LYP-D4_zero_point_energy_kJ_per_mol": 199.1, "symmetry_number": 2, "searched": {"relaxations by the learned potential": 704, "constitutions ranked by DFT": 38, "forms that DFT began to relax": 24}, "other_forms": [{"form": "[LaF₄(H₂O)₂]⁻", "spin": "singlet", "shape": "octahedral", "donors": {"F": 4, "H₂O": 2}, "free_energy_above_it_with_no_outer_waters_kJ_per_mol": {"ωB97M-V": -5.4, "PBE0-D3(BJ)": -8.6, "r²SCAN-D4": -2.3, "LC-ωPBE-D3(BJ)": -10.5}}, {"form": "[LaF₄(H₂O)]⁻", "spin": "singlet", "shape": "trigonal bipyramidal", "donors": {"F": 4, "H₂O": 1}, "free_energy_above_it_with_no_outer_waters_kJ_per_mol": {"ωB97M-V": -12.9, "PBE0-D3(BJ)": -18.2, "r²SCAN-D4": -7.1, "LC-ωPBE-D3(BJ)": -21.6}}], "B3LYP-D4_harmonic_wavenumbers_cm⁻¹": "32 40 46 49 54 55 66 73 74 86 108 172 192 204 264 266 279 324 325 335 341 360 361 371 650 705 750 1564 1575 1576 3460 3509 3566 3816 3817 3818", "B3LYP-D4_atoms_Å": "La 0.000 0.000 0.000; F -0.363 1.809 -1.396; F 0.305 -1.891 -1.374; F 2.321 0.086 0.441; F -1.056 -0.942 1.909; O 1.061 1.873 1.916; O -2.226 -1.104 -1.317; O -2.311 1.255 1.259; H -2.034 2.014 1.794; H -1.508 -1.666 -1.680; H 0.907 1.594 2.832; H -2.078 0.462 1.797; H -2.546 -0.581 -2.068; H 1.840 1.352 1.616", "forms_compared_with_outer_waters": {"about": "Each is from its own search, and as DFT left it. Their free energies are by ωB97M-V and the learned potential's vibrations, and are unsure by about 10 kJ/mol. ", "forms": [{"form": "[LaF₄(H₂O)₃]⁻", "spin": "singlet", "shape": "capped octahedral", "donors": {"F": 4, "H₂O": 3}, "free_energy_kJ_per_mol": 0}, {"form": "[LaF₄(H₂O)₃]⁻", "spin": "singlet", "shape": "pentagonal bipyramidal", "donors": {"F": 4, "H₂O": 3}, "free_energy_kJ_per_mol": 16}, {"form": "[LaF₄(H₂O)]⁻", "spin": "singlet", "shape": "trigonal bipyramidal", "donors": {"F": 4, "H₂O": 1}, "free_energy_kJ_per_mol": 36}]}, "its_clusters_with_outer_waters": [{"hydrogen_bonds_given_to_the_outer_waters": 6, "hydrogen_bonds_taken_from_them": 13, "ωB97M-V_charge_on_them_e": -0.38, "B3LYP-D4_bonds_to_the_centre_Å": {"F": [2.401, 2.433, 2.436, 2.461], "H₂O": [2.658, 2.666, 2.732]}, "ωB97M-V_chemical_potential_less_that_with_no_outer_waters_kJ_per_mol": -79.1}], "the_first_cluster's_B3LYP-D4_atoms_Å": "La 0.000 0.000 0.000; F 0.163 0.162 -2.425; F -2.175 0.987 0.238; F 1.397 -2.027 -0.015; F 1.740 0.777 1.513; O -2.581 0.592 -2.440; O -1.030 -1.237 2.126; O 0.286 2.562 -0.647; O -1.746 -1.848 -1.002; O 3.700 -0.643 0.276; H -1.625 0.524 -2.649; H -2.587 0.832 -1.484; H -1.862 -1.725 1.903; H -0.356 -1.922 2.364; H 0.569 3.031 0.172; H 1.002 2.661 -1.307; H -2.199 -1.358 -1.713; H -1.160 -2.524 -1.436; H 3.185 0.017 0.789; H 3.009 -1.316 0.085; O 3.728 -1.702 -3.898; H 3.931 -0.954 -3.275; H 4.119 -2.486 -3.483; O -3.770 2.563 -3.955; H -4.440 2.113 -4.491; H -3.354 1.844 -3.420; O 1.194 -2.766 2.586; H 1.529 -1.995 3.099; H 1.402 -2.558 1.646; O -0.955 0.450 4.236; H -1.533 0.176 4.964; H -1.090 -0.222 3.520; O 4.203 0.398 -2.230; H 4.024 0.065 -1.316; H 3.462 1.014 -2.430; O 0.954 -1.869 -3.979; H 1.940 -1.825 -3.962; H 0.661 -1.091 -3.450; O -1.758 2.482 2.448; H -1.565 1.816 3.143; H -1.966 1.950 1.642; O 1.812 -0.359 3.914; H 0.927 -0.110 4.247; H 1.854 0.100 3.040; O 0.856 3.293 1.960; H -0.083 3.081 2.181; H 1.287 2.410 1.930; O 0.201 -3.510 -1.893; H 0.486 -3.033 -2.711; H 0.735 -3.081 -1.183; O 1.996 2.009 -2.793; H 1.957 2.453 -3.653; H 1.294 1.309 -2.814; O -3.203 -2.586 1.176; H -4.031 -2.083 1.213; H -2.811 -2.377 0.293"}], "run_times": ["a search by a learned potential (OrbMol-v2, with a cheap continuum), with single points by B3LYP-D4 in C-PCM water in PySCF, 3 runs (3 to 25 atoms): 18 to 543 s each on 8 vCPUs (AMD EPYC).", "relaxation of the likeliest forms by B3LYP-D4 in C-PCM water, in PySCF, 8 runs (16 to 25 atoms): 229 to 1,344 s each on 8 vCPUs (AMD EPYC, Intel Xeon).", "a search by a learned potential (OrbMol-v2, with a cheap continuum), with single points and forces by B3LYP-D4 in C-PCM water in PySCF, 2 runs (20 to 22 atoms): 432 to 513 s each on 8 vCPUs (AMD EPYC).", "a search by a learned potential (OrbMol-v2, with a cheap continuum and a closed-shell stand-in for the centre), with single points by B3LYP-D4 in C-PCM water in PySCF, 2 runs (17 to 19 atoms): 252 to 418 s each on 8 vCPUs (AMD EPYC).", "a search by a learned potential (OrbMol-v2, with a cheap continuum and a closed-shell stand-in for the centre), with single points and forces by B3LYP-D4 in C-PCM water in PySCF, 2 runs (20 to 22 atoms): 508 to 546 s each on 8 vCPUs (AMD EPYC, Intel Xeon).", "relaxation of the likeliest forms by B3LYP-D4 in C-PCM water, in PySCF (3 atoms): 17 s on 4 vCPUs (AMD EPYC).", "vibrations by B3LYP-D4 in C-PCM water, in PySCF, 4 runs (3 to 11 atoms): 5 to 215 s each on 4 vCPUs (AMD EPYC).", "def2-TZVPD single points in PySCF, in four functionals in SMD water, and in ωB97M-V also in C-PCM and a vacuum, 15 runs (1 to 19 atoms): 8 to 433 s each on 4 vCPUs (AMD EPYC, Intel Xeon).", "vibrations by B3LYP-D4 in C-PCM water, in PySCF, 3 runs (13 to 19 atoms): 135 to 345 s each on 16 vCPUs (AMD EPYC).", "a search for forms with more bound waters by a learned potential (OrbMol-v2, with a cheap continuum), with single points by B3LYP-D4 in C-PCM water in PySCF, 2 runs (20 to 22 atoms): 53 to 139 s each on 8 vCPUs (AMD EPYC, Intel Xeon).", "a search of outer waters by a learned potential (OrbMol-v2, with a cheap continuum), 9 runs (37 to 58 atoms): 409 to 1,695 s each on 32 vCPUs (AMD EPYC, Intel Xeon).", "relaxation with outer waters by B3LYP-D4 in C-PCM water, in PySCF, 15 runs (37 to 58 atoms): 219 to 1,358 s each on 16 vCPUs (AMD EPYC, Intel Xeon).", "a search of outer waters by a learned potential (OrbMol-v2, with a cheap continuum), with a closed-shell stand-in for the centre, 6 runs (44 to 58 atoms): 520 to 1,709 s each on 32 vCPUs (AMD EPYC, Intel Xeon).", "def2-TZVPD single points in PySCF, in three functionals in SMD water, 3 runs (55 to 58 atoms): 661 to 890 s each on 32 vCPUs (AMD EPYC, Intel Xeon).", "def2-TZVPD single points in PySCF, in three functionals in SMD water, 3 runs (44 to 50 atoms): 636 to 1,048 s each on 16 vCPUs (AMD EPYC, Intel Xeon).", "vibrations with outer waters by B3LYP-D4 in C-PCM water, in PySCF, 9 runs (37 to 58 atoms): 590 to 1,921 s each on 32 vCPUs (AMD EPYC, Intel Xeon).", "single point by B3LYP-D4 in C-PCM water, in PySCF (1 atoms): 10 s on 4 vCPUs (AMD EPYC).", "def2-TZVPD single points in PySCF, in three functionals in SMD water, 3 runs (37 atoms): 510 to 528 s each on 8 vCPUs (AMD EPYC)."]}